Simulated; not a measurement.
{"formula": "Sr3Pt2O6", "space_group": "C2/c", "property": "electric field gradients and quadrupole couplings", "method": {"name": "r²SCAN", "program": "dft", "known_error": "In our tests on 74 crystals, 83 quadrupole couplings of various elements lay typically 10% from the measured ones, and within 25% four times in five, though small ones can be far off."}, "notes": ["The gradients are for atoms at rest. Vzz is the tensor's principal value of largest size. A coupling is the size of eQVzz/h, for the isotope's tabulated quadrupole moment Q (Stone, IAEA, INDC(NDS)-0833, 2021). A site's number counts its element's sites in the structure's order.", "Spin–orbit coupling is left out, which can move the gradients at and beside Pt. In our tests it moved some heavy elements' by next to nothing, and Bi's in Bi₂Se₃ by over half.", "The remaining notes are on the crystal's structure and ground state.", "In our tests on compounds of Rh, Ir, Pd, Pt or Au with oxygen or a halogen, the gap in r²SCAN was typically 30 to 50% narrower than HSE06's, which may itself be too wide."], "caution": "Some of these results are doubtful; see the notes after them.", "structure": {"cell": {"a": 9.511, "b": 9.869, "c": 6.77, "beta": 90.96}, "sites": [["Sr", "4e", 0, 0.5913, 0.25], ["Sr", "8f", 0.1826, 0.075, 0.6258], ["Pt", "4c", 0.25, 0.25, 0], ["Pt", "4e", 0, 0.1804, 0.25], ["O", "8f", 0.054, 0.1737, 0.9585], ["O", "8f", 0.1574, 0.4324, 0.0636], ["O", "8f", 0.2148, 0.1849, 0.28]], "relaxed_in": "r²SCAN", "starting_structure": "a guess, made by putting other elements into another crystal's structure, and relaxing or resizing it with learned potentials"}, "values": {"sites": {"Sr1": {"Vzz_1e21_V_per_m2": -6.01, "asymmetry": 0.45, "isotope": "87Sr", "quadrupole_coupling_size_MHz": 44.3, "highest_NQR_line_MHz": 7.27}, "Sr2": {"Vzz_1e21_V_per_m2": 4.8, "asymmetry": 0.7, "isotope": "87Sr", "quadrupole_coupling_size_MHz": 35.4, "highest_NQR_line_MHz": 5.65}, "Pt1": {"Vzz_1e21_V_per_m2": null}, "Pt2": {"Vzz_1e21_V_per_m2": null}, "O1": {"Vzz_1e21_V_per_m2": -11.0, "asymmetry": 0.52, "Vzz_axis": "at 88° to its shortest bond (to Pt)", "isotope": "17O", "quadrupole_coupling_size_MHz": 6.8, "highest_NQR_line_MHz": 1.95}, "O2": {"Vzz_1e21_V_per_m2": 12.8, "asymmetry": 0.14, "Vzz_axis": "towards a neighbouring Pt", "isotope": "17O", "quadrupole_coupling_size_MHz": 7.9, "highest_NQR_line_MHz": 2.36}, "O3": {"Vzz_1e21_V_per_m2": -12.1, "asymmetry": 0.47, "Vzz_axis": "at 89° to its shortest bond (to Pt)", "isotope": "17O", "quadrupole_coupling_size_MHz": 7.48, "highest_NQR_line_MHz": 2.16}}}, "ground_state": {"method": "r²SCAN", "program": "dft", "energy_above_hull_meV_per_atom": 0, "magnetic_order": "none"}, "notes_on_the_results": {"notes": ["In 10²¹ V/m², Vzz comes out as −14.0 (asymmetry 0.59) at Pt1 and +9.12 (asymmetry 0.33) at Pt2. That isn't given as a value, since it's what is left of large parts that cancel, on which our codes have disagreed.", "By Löwdin's projections, O1's p orbital along the axis of Vzz holds 1.81 electrons, and the two across it 1.56 each on average; O2's p orbital along the axis of Vzz holds 1.46 electrons, and the two across it 1.76 each on average; O3's p orbital along the axis of Vzz holds 1.82 electrons, and the two across it 1.55 each on average. These counts move charge from anions to cations, so they compare only between sites with like neighbours, and to about 0.03 electron. In our tests such counts followed large changes of a gradient, but not always those of about 10%."]}, "run_times": {"this_property": ["r²SCAN single point with electric field gradients (22 atoms, 128 k-points): 10 s on 16 vCPUs (AMD EPYC).", "r²SCAN single point (22 atoms, 128 k-points): 17 s on 16 vCPUs (AMD EPYC).", "Together these used 7.2 vCPU-minutes."]}}